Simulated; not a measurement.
{"formula": "Ta4AlB10", "space_group": "P6/mmm", "property": "electric field gradients and quadrupole couplings", "method": {"name": "r²SCAN", "program": "dft", "known_error": "In our tests on 74 crystals, 83 quadrupole couplings of various elements lay typically 10% from the measured ones, and within 25% four times in five, though small ones can be far off."}, "notes": ["The gradients are for atoms at rest. Vzz is the tensor's principal value of largest size. A coupling is the size of eQVzz/h, for the isotope's tabulated quadrupole moment Q (Stone, IAEA, INDC(NDS)-0833, 2021). A site's number counts its element's sites in the structure's order.", "Spin–orbit coupling is left out, which can move the gradients at and beside Ta. In our tests it moved some heavy elements' by next to nothing, and Bi's in Bi₂Se₃ by over half."], "values": {"sites": {"Ta1": {"Vzz_1e21_V_per_m2": 9.92, "asymmetry": 0.0, "isotope": "181Ta", "quadrupole_coupling_size_MHz": 761, "highest_NQR_line_MHz": 163}, "Ta2": {"Vzz_1e21_V_per_m2": 11.1, "asymmetry": 0.0, "isotope": "181Ta", "quadrupole_coupling_size_MHz": 853, "highest_NQR_line_MHz": 183}, "Al": {"Vzz_1e21_V_per_m2": 0.85, "asymmetry": 0.0, "Vzz_axis": "along c", "isotope": "27Al", "quadrupole_coupling_size_MHz": 3.0, "highest_NQR_line_MHz": 0.9}, "B1": {"Vzz_1e21_V_per_m2": 0.02}, "B2": {"Vzz_1e21_V_per_m2": 0.6, "asymmetry": 0.0, "isotope": "11B", "quadrupole_coupling_size_MHz": 0.594, "highest_NQR_line_MHz": 0.297}, "B3": {"Vzz_1e21_V_per_m2": 0.07, "asymmetry": 0.0, "isotope": "11B", "quadrupole_coupling_size_MHz": 0.073, "highest_NQR_line_MHz": 0.037}}}, "structure": {"cell": {"a": 3.053, "c": 16.772}, "sites": [["Ta", "2e", 0, 0, 0.2043], ["Ta", "2e", 0, 0, 0.4015], ["Al", "1a", 0, 0, 0], ["B", "2d", "1/3", "2/3", 0.5], ["B", "4h", "1/3", "2/3", 0.0966], ["B", "4h", "1/3", "2/3", 0.3013]], "relaxed_in": "r²SCAN", "starting_structure": "a calculated one, made by putting other elements into a structure from the Materials Project or the Crystallography Open Database and relaxing it with the learned potential PET-OMat"}, "ground_state": {"method": "r²SCAN", "program": "dft", "energy_above_hull_meV_per_atom": 93, "magnetic_order": "none"}, "notes_on_the_results": {"notes": ["By Löwdin's projections, Al's p orbital along the axis of Vzz holds 0.41 electrons, and the two across it 0.49 each on average. These counts move charge from anions to cations, so they compare only between sites with like neighbours, and to about 0.03 electron. In our tests an imbalance of under 0.2 electron followed the gradient poorly.", "At Ta1, Ta2, B1, B2 and B3, a coarser mesh of k-points may change the gradient by up to a quarter, or by 0.04 × 10²¹ V/m² where it is small.", "At B1 the asymmetry comes out as 0.00, and 11B's coupling and highest NQR line as 0.024 and 0.012 MHz. Only Vzz is given as a value, and it shows only that the gradient is near zero, since in a metal so small a one may be mostly the k-mesh's noise."]}, "run_times": {"this_property": ["r²SCAN single point with electric field gradients (15 atoms, 1,764 k-points): 6 s on 16 vCPUs (AMD EPYC).", "r²SCAN single point with electric field gradients (15 atoms, 768 k-points): 7 s on 4 vCPUs (AMD EPYC).", "r²SCAN single point (15 atoms, 768 k-points): 11 s on 4 vCPUs (AMD EPYC).", "Together these used 2.8 vCPU-minutes."]}}